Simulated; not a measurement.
{"series": "Ions by the loss of Me from SnH₄₋ₙMeₙ, in the gas", "what_changes": "the number of H ligands that Me replaces, n", "about": "These values are gathered from the members' own records, and the series may have further members that aren't given here. A pair of members is compared in the methods that have both. The methods disagree on it if two put it in opposite orders, each by more than any stated margin, and it's otherwise too close to tell if one is within that margin. Signs are counted likewise. A percentage is null where the mean size is within the margin. Agreement between methods doesn't show that they're right.", "quantities": [{"quantity": "the threshold at 0 K of dissociative attachment, with the electron on what is lost, in eV", "methods_and_checks": ["A threshold is the least energy that an electron has to bring for the parts at rest, with no barrier or resonance calculated, and a negative one means that the step gives out energy. Single points in PySCF, in a triple-zeta basis with diffuse functions (quadruple zeta for CCSD(T)), on ωB97X-D3(BJ) structures, with a shared spin–orbit shift and, unless the value is vertical, zero-point energy. A member may never have been made. Each ion has the lowest form that any start reached. Other isomers weren't searched for, and may lie lower. Thresholds of attachment aren't checked against measurements."], "members": [{"member": "e⁻ + SnH3Me → SnH3 + CH3⁻", "ωB97M-V": 2.87, "PBE0-D3(BJ)": 2.91, "r²SCAN-D4": 2.79, "B2GP-PLYP-D3(BJ)": 2.93, "CCSD(T)": 2.87}, {"member": "e⁻ + SnH2Me2 → SnH2Me + CH3⁻", "ωB97M-V": 2.9, "PBE0-D3(BJ)": 2.94, "r²SCAN-D4": 2.81, "B2GP-PLYP-D3(BJ)": 2.95, "CCSD(T)": 2.91}, {"member": "e⁻ + SnHMe3 → SnHMe2 + CH3⁻", "ωB97M-V": 2.91, "PBE0-D3(BJ)": 2.95, "r²SCAN-D4": 2.81, "B2GP-PLYP-D3(BJ)": 2.95, "CCSD(T)": 2.93}, {"member": "e⁻ + SnMe4 → SnMe3 + CH3⁻", "ωB97M-V": 2.95, "PBE0-D3(BJ)": 2.97, "r²SCAN-D4": 2.83, "B2GP-PLYP-D3(BJ)": 2.98, "CCSD(T)": 2.96}], "agreement": {"margin": 0.05, "all methods": {"on_each_member's_sign": {"agree": 4, "disagree": 0}, "on_each_pair's_order": {"agree": 0, "disagree": 0, "too_close_to_tell": 6}}, "PBE0-D3(BJ) against ωB97M-V": {"on_each_member's_sign": {"agree": 4, "disagree": 0}, "on_each_pair's_order": {"agree": 1, "disagree": 0, "too_close_to_tell": 5}, "mean_difference": 0.035, "mean_absolute_difference_as_percent_of_the_mean_size": 1.2, "mean_absolute_difference_in_changes_between_members_as_percent_of_their_mean_size": null}, "r²SCAN-D4 against ωB97M-V": {"on_each_member's_sign": {"agree": 4, "disagree": 0}, "on_each_pair's_order": {"agree": 0, "disagree": 0, "too_close_to_tell": 6}, "mean_difference": -0.0975, "mean_absolute_difference_as_percent_of_the_mean_size": 3.4, "mean_absolute_difference_in_changes_between_members_as_percent_of_their_mean_size": null}, "B2GP-PLYP-D3(BJ) against ωB97M-V": {"on_each_member's_sign": {"agree": 4, "disagree": 0}, "on_each_pair's_order": {"agree": 0, "disagree": 0, "too_close_to_tell": 6}, "mean_difference": 0.045, "mean_absolute_difference_as_percent_of_the_mean_size": 1.5, "mean_absolute_difference_in_changes_between_members_as_percent_of_their_mean_size": null}, "CCSD(T) against ωB97M-V": {"on_each_member's_sign": {"agree": 4, "disagree": 0}, "on_each_pair's_order": {"agree": 1, "disagree": 0, "too_close_to_tell": 5}, "mean_difference": 0.01, "mean_absolute_difference_as_percent_of_the_mean_size": 0.3, "mean_absolute_difference_in_changes_between_members_as_percent_of_their_mean_size": null}}}, {"quantity": "the threshold at 0 K of dissociative ionisation, in eV", "methods_and_checks": ["A threshold is the least energy that an electron has to bring for the parts at rest, with no barrier or resonance calculated, and a negative one means that the step gives out energy. Single points in PySCF, in a triple-zeta basis with diffuse functions (quadruple zeta for CCSD(T)), on ωB97X-D3(BJ) structures, with a shared spin–orbit shift and, unless the value is vertical, zero-point energy. A member may never have been made. Each ion has the lowest form that any start reached. Other isomers weren't searched for, and may lie lower. The check that follows covers only the members that are marked as within it. On 16 measured thresholds of dissociative ionisation (of halomethanes, three hydrides and three carbonyls), ωB97M-V is off by a mean of 0.25 eV (2.1%), which passes the limit of 3% that was set beforehand, as do its trends."], "members": [{"member": "e⁻ + SnH3Me → SnH3⁺ + CH3 + 2 e⁻", "ωB97M-V": 10.48, "PBE0-D3(BJ)": 10.47, "r²SCAN-D4": 10.4, "B2GP-PLYP-D3(BJ)": 10.44, "CCSD(T)": 10.54}, {"member": "e⁻ + SnH2Me2 → SnH2Me⁺ + CH3 + 2 e⁻", "ωB97M-V": 10.02, "PBE0-D3(BJ)": 9.97, "r²SCAN-D4": 9.89, "B2GP-PLYP-D3(BJ)": 9.97, "CCSD(T)": 10.09}, {"member": "e⁻ + SnHMe3 → SnHMe2⁺ + CH3 + 2 e⁻", "ωB97M-V": 9.62, "PBE0-D3(BJ)": 9.54, "r²SCAN-D4": 9.45, "B2GP-PLYP-D3(BJ)": 9.54, "CCSD(T)": 9.7}, {"member": "e⁻ + SnMe4 → SnMe3⁺ + CH3 + 2 e⁻", "ωB97M-V": 9.3, "PBE0-D3(BJ)": 9.19, "r²SCAN-D4": 9.1, "B2GP-PLYP-D3(BJ)": 9.22, "CCSD(T)": 9.38}], "agreement": {"margin": 0.05, "all methods": {"on_each_member's_sign": {"agree": 4, "disagree": 0}, "on_each_pair's_order": {"agree": 6, "disagree": 0}}, "PBE0-D3(BJ) against ωB97M-V": {"on_each_member's_sign": {"agree": 4, "disagree": 0}, "on_each_pair's_order": {"agree": 6, "disagree": 0}, "mean_difference": -0.0625, "mean_absolute_difference_as_percent_of_the_mean_size": 0.6, "mean_absolute_difference_in_changes_between_members_as_percent_of_their_mean_size": 8.4}, "r²SCAN-D4 against ωB97M-V": {"on_each_member's_sign": {"agree": 4, "disagree": 0}, "on_each_pair's_order": {"agree": 6, "disagree": 0}, "mean_difference": -0.145, "mean_absolute_difference_as_percent_of_the_mean_size": 1.5, "mean_absolute_difference_in_changes_between_members_as_percent_of_their_mean_size": 10.2}, "B2GP-PLYP-D3(BJ) against ωB97M-V": {"on_each_member's_sign": {"agree": 4, "disagree": 0}, "on_each_pair's_order": {"agree": 6, "disagree": 0}, "mean_difference": -0.0625, "mean_absolute_difference_as_percent_of_the_mean_size": 0.6, "mean_absolute_difference_in_changes_between_members_as_percent_of_their_mean_size": 3.8}, "CCSD(T) against ωB97M-V": {"on_each_member's_sign": {"agree": 4, "disagree": 0}, "on_each_pair's_order": {"agree": 6, "disagree": 0}, "mean_difference": 0.0725, "mean_absolute_difference_as_percent_of_the_mean_size": 0.7, "mean_absolute_difference_in_changes_between_members_as_percent_of_their_mean_size": 1.8}}}, {"quantity": "the threshold at 0 K of dissociative attachment, with the electron on what remains, in eV", "methods_and_checks": ["A threshold is the least energy that an electron has to bring for the parts at rest, with no barrier or resonance calculated, and a negative one means that the step gives out energy. Single points in PySCF, in a triple-zeta basis with diffuse functions (quadruple zeta for CCSD(T)), on ωB97X-D3(BJ) structures, with a shared spin–orbit shift and, unless the value is vertical, zero-point energy. A member may never have been made. Each ion has the lowest form that any start reached. Other isomers weren't searched for, and may lie lower. Thresholds of attachment aren't checked against measurements."], "members": [{"member": "e⁻ + SnH3Me → SnH3⁻ + CH3", "ωB97M-V": 1.06, "PBE0-D3(BJ)": 1.01, "r²SCAN-D4": 0.81, "B2GP-PLYP-D3(BJ)": 1.06, "CCSD(T)": 1.04}, {"member": "e⁻ + SnH2Me2 → SnH2Me⁻ + CH3", "ωB97M-V": 1.25, "PBE0-D3(BJ)": 1.21, "r²SCAN-D4": 1.0, "B2GP-PLYP-D3(BJ)": 1.22, "CCSD(T)": 1.22}, {"member": "e⁻ + SnHMe3 → SnHMe2⁻ + CH3", "ωB97M-V": 1.36, "PBE0-D3(BJ)": 1.34, "r²SCAN-D4": 1.12, "B2GP-PLYP-D3(BJ)": 1.31, "CCSD(T)": 1.33}, {"member": "e⁻ + SnMe4 → SnMe3⁻ + CH3", "ωB97M-V": 1.44, "PBE0-D3(BJ)": 1.42, "r²SCAN-D4": 1.19, "B2GP-PLYP-D3(BJ)": 1.37, "CCSD(T)": 1.39}], "agreement": {"margin": 0.05, "all methods": {"on_each_member's_sign": {"agree": 4, "disagree": 0}, "on_each_pair's_order": {"agree": 6, "disagree": 0}}, "PBE0-D3(BJ) against ωB97M-V": {"on_each_member's_sign": {"agree": 4, "disagree": 0}, "on_each_pair's_order": {"agree": 6, "disagree": 0}, "mean_difference": -0.0325, "mean_absolute_difference_as_percent_of_the_mean_size": 2.5, "mean_absolute_difference_in_changes_between_members_as_percent_of_their_mean_size": 8.8}, "r²SCAN-D4 against ωB97M-V": {"on_each_member's_sign": {"agree": 4, "disagree": 0}, "on_each_pair's_order": {"agree": 6, "disagree": 0}, "mean_difference": -0.247, "mean_absolute_difference_as_percent_of_the_mean_size": 19.4, "mean_absolute_difference_in_changes_between_members_as_percent_of_their_mean_size": 2.4}, "B2GP-PLYP-D3(BJ) against ωB97M-V": {"on_each_member's_sign": {"agree": 4, "disagree": 0}, "on_each_pair's_order": {"agree": 6, "disagree": 0}, "mean_difference": -0.0375, "mean_absolute_difference_as_percent_of_the_mean_size": 2.9, "mean_absolute_difference_in_changes_between_members_as_percent_of_their_mean_size": 18.4}, "CCSD(T) against ωB97M-V": {"on_each_member's_sign": {"agree": 4, "disagree": 0}, "on_each_pair's_order": {"agree": 6, "disagree": 0}, "mean_difference": -0.0325, "mean_absolute_difference_as_percent_of_the_mean_size": 2.5, "mean_absolute_difference_in_changes_between_members_as_percent_of_their_mean_size": 7.2}}}]}